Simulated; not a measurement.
{"material": "Cu(111) on MoC(10−10) (tungsten carbide structure)", "family": "metal films on conducting carbides and nitrides", "design": {"metal": "Cu(111)", "substrate": "MoC(10-10)"}, "interface": "Cu(111) on MoC(10−10) (tungsten carbide structure)", "metal_structure": "fcc", "model": "A clean film on a clean face, at 0 K. It is strained to a common cell with at least six of its atoms to a layer, and never to a smaller one or a multiple of that, even where the two lattices match, so it usually meets the face at many different sites. The work of adhesion is the work to part them, or twice the metal's surface energy if that is less. The contact angle follows from it by the Young–Dupré equation.", "method": "r²SCAN+rVV10 with PAW at 450 eV, in the DFT code. The learned potential PET-MAD searched for the face's reconstruction and the film's placing, and DFT relaxed the lowest that it found, with the ceramic's lower half held and the film's outer layers rigid. There is no dipole correction. Each material's crystal and surface energy, and an insulator's band edges, were calculated once beforehand, and aren't among this design's timed runs.", "check_against_measurements": {"summary": "The work of adhesion was compared with published wetting, mostly read at second hand (Samsonov 1980, Xiao 1996, Nicholas 1998, Frage 2002, and others). Nearly all is of liquid drops, whose works were divided by 0.78, the median ratio of the liquids' measured tensions to the calculated surface energies. Only six pairs on these crystals were scored, too few for a verdict. Changes between Ag, Cu, Co and Ni on TiN were 0.89 J/m² off, against 1.68 for predicting none. The one change of substrate was 2.7 J/m² off, against a single doubtful angle for Co on ZrN, so the least change is supported only for a change of metal. On TiN and TiC, Ag, Cu, Co and Sn came out 0.5 to 1.2 J/m² too high. Pairs that reacted in the laboratory or were disputed were left out, though some are allowed here, such as Co on TiC. The angle was not scored, and the height is unchecked. Those six are all on the rock salt structure. Two that were found later, Cu on Mo₂C and Ag on Ti₂SnC, were missed by 0.1 and 0.2 J/m². The second was calculated to wet fully, so its value is just twice silver's surface energy. The other structures are unchecked, as are films of Sb, Bi and compounds.", "properties": {"work of adhesion": {"bar": "missed, with an error in a change of 1.30 J/m² where at most 0.45 was allowed, on 4 independent changes where 8 were needed", "least_change_taken_as_resolved": "1.5 J/m²"}}}, "work_of_adhesion_J_per_m2": 3.7, "work_to_part_J_per_m2": 3.7, "work_to_part_before_sides_relax_J_per_m2": 4.05, "work_to_part_by_PET_MAD_J_per_m2": 3.09, "given_back_as_sides_relax_J_per_m2": {"film": 0.07, "ceramic": 0.29}, "contact_angle_degrees": 6, "metal_surface_energy_J_per_m2": 1.85, "ceramic_surface_energy_mean_of_both_faces_J_per_m2": 3.73, "first_layer_above_highest_ceramic_atom_angstrom": 1.66, "first_layer_to_nearest_ceramic_atom": {"Cu–Mo": {"least_angstrom": 2.66, "mean_angstrom": 2.78, "film_atoms": 15, "film_atoms_near_the_least": 13, "near_means_within_angstrom": 0.35}, "Cu–C": {"least_angstrom": 1.93, "mean_angstrom": 2.07, "film_atoms": 15, "film_atoms_near_the_least": 15, "near_means_within_angstrom": 0.35}}, "in_the_top_angstrom_of_a_cell_of_the_bare_face": "1 C and 1 Mo", "area_angstrom2": 81.8, "film_principal_strains": [0.0127, -0.0192], "angle_as_laid_between_film_shortest_in_plane_bond_and_face_shortest_repeat_degrees": 27.3, "k_mesh": [3, 3, 1], "crystals": ["MoC is indexed in P-6m2, with a = 2.906 Å, c = 2.815 Å, as DFT relaxed it. It started from the Materials Project's entry mp-2305, which PET-MAD relaxed first."], "structure_relaxed_by_PET_MAD": {"cell_angstrom": [[-2.906, -8.445, 0.0], [8.718, -2.815, 0.0], [0.0, 0.0, 27.267]], "elements": ["Mo", "Mo", "Mo", "Mo", "Mo", "Mo", "Mo", "Mo", "Mo", "Mo", "C", "C", "C", "C", "C", "C", "C", "C", "C", "C", "Mo", "Mo", "Mo", "Mo", "Mo", "Mo", "Mo", "Mo", "Mo", "Mo", "C", "C", "C", "C", "C", "C", "C", "C", "C", "C", "Mo", "Mo", "Mo", "Mo", "Mo", "Mo", "Mo", "Mo", "Mo", "Mo", "C", "C", "C", "C", "C", "C", "C", "C", "C", "C", "Mo", "Mo", "Mo", "Mo", "Mo", "Mo", "Mo", "Mo", "Mo", "Mo", "C", "C", "C", "C", "C", "C", "C", "C", "C", "C", "Cu", "Cu", "Cu", "Cu", "Cu", "Cu", "Cu", "Cu", "Cu", "Cu", "Cu", "Cu", "Cu", "Cu", "Cu", "Cu", "Cu", "Cu", "Cu", "Cu", "Cu", "Cu", "Cu", "Cu", "Cu", "Cu", "Cu", "Cu", "Cu", "Cu", "Cu", "Cu", "Cu", "Cu", "Cu", "Cu", "Cu", "Cu", "Cu", "Cu", "Cu", "Cu", "Cu", "Cu", "Cu", "Cu", "Cu", "Cu", "Cu", "Cu", "Cu", "Cu", "Cu", "Cu", "Cu", "Cu", "Cu", "Cu", "Cu", "Cu"], "positions_angstrom": [[4.364, -7.036, 5.885], [1.458, -7.036, 5.885], [-1.448, -7.036, 5.885], [4.364, -4.221, 5.885], [1.458, -4.221, 5.885], [-1.448, -4.221, 5.885], [1.458, -9.851, 5.885], [1.458, -1.406, 5.885], [7.27, -4.221, 5.885], [4.364, -9.851, 5.885], [2.91, -5.629, 5.5], [0.004, -5.629, 5.5], [5.816, -8.444, 5.5], [2.91, -2.814, 5.5], [0.004, -2.814, 5.5], [5.816, -5.629, 5.5], [0.004, -8.444, 5.5], [-2.902, -8.444, 5.5], [5.816, -2.814, 5.5], [2.91, -8.444, 5.5], [5.812, -8.445, 8.004], [2.906, -8.445, 8.004], [0.0, -8.445, 8.004], [5.812, -5.63, 8.004], [2.906, -5.63, 8.004], [0.0, -5.63, 8.004], [5.812, -2.815, 8.004], [2.906, -2.815, 8.004], [0.0, -2.815, 8.004], [0.0, -0.0, 8.004], [4.359, -7.037, 8.832], [1.453, -7.037, 8.832], [-1.453, -7.037, 8.832], [4.359, -4.222, 8.832], [1.453, -4.222, 8.832], [-1.453, -4.222, 8.832], [4.359, -1.408, 8.832], [1.453, -1.408, 8.832], [7.265, -4.222, 8.832], [4.359, -9.852, 8.832], [4.361, -8.441, 10.505], [1.453, -8.441, 10.501], [-1.454, -8.444, 10.501], [4.358, -5.631, 10.521], [1.455, -5.628, 10.519], [-1.45, -5.627, 10.513], [4.356, -2.82, 10.503], [1.449, -2.82, 10.51], [7.262, -5.633, 10.518], [7.264, -2.819, 10.5], [2.908, -7.03, 11.366], [0.003, -7.033, 11.35], [5.813, -9.856, 11.319], [2.905, -4.239, 11.371], [-0.0, -4.23, 11.37], [5.811, -7.035, 11.37], [2.903, -1.413, 11.309], [-0.005, -1.42, 11.341], [5.807, -4.24, 11.364], [2.905, -9.858, 11.297], [5.82, -8.456, 13.035], [2.907, -8.457, 13.019], [-0.001, -8.454, 13.019], [5.8, -5.636, 13.081], [2.911, -5.634, 13.087], [0.014, -5.634, 13.064], [5.809, -2.81, 13.018], [2.9, -2.809, 13.028], [-0.013, -2.815, 13.054], [5.81, -11.26, 13.022], [4.359, -7.073, 13.88], [1.462, -7.056, 13.86], [-1.453, -7.048, 13.731], [4.352, -4.206, 13.896], [1.45, -4.212, 13.849], [7.266, -7.053, 13.828], [1.453, -9.856, 13.61], [1.452, -1.409, 13.68], [7.247, -4.224, 13.828], [4.349, -9.862, 13.619], [2.877, -7.667, 15.601], [4.089, -9.988, 15.557], [6.592, -10.174, 15.577], [0.381, -7.523, 15.59], [2.796, -12.125, 15.567], [5.301, -12.285, 15.581], [7.809, -12.465, 15.567], [1.591, -9.817, 15.559], [1.406, -14.127, 15.489], [4.012, -14.331, 15.548], [6.528, -14.555, 15.641], [0.3, -11.946, 15.622], [5.353, -7.868, 15.658], [4.932, -16.546, 15.612], [-1.231, -13.94, 15.519], [1.714, -6.937, 17.653], [2.897, -9.196, 17.636], [5.411, -9.388, 17.646], [7.922, -9.574, 17.65], [1.566, -11.27, 17.647], [4.069, -11.452, 17.631], [6.584, -11.644, 17.631], [0.382, -9.015, 17.633], [0.184, -13.349, 17.633], [2.714, -13.528, 17.621], [5.241, -13.711, 17.647], [-0.947, -11.084, 17.661], [1.319, -15.56, 17.674], [3.851, -15.757, 17.676], [6.379, -15.972, 17.661], [0.54, -6.148, 19.711], [1.702, -8.4, 19.711], [4.221, -8.587, 19.711], [6.739, -8.775, 19.711], [0.346, -10.464, 19.711], [2.865, -10.651, 19.711], [5.383, -10.839, 19.711], [7.902, -11.027, 19.711], [-1.01, -12.528, 19.711], [1.508, -12.716, 19.711], [4.027, -12.903, 19.711], [6.546, -13.091, 19.711], [0.152, -14.78, 19.711], [2.671, -14.968, 19.711], [5.189, -15.155, 19.711], [2.994, -7.774, 21.767], [4.156, -10.026, 21.767], [6.675, -10.214, 21.767], [0.475, -7.586, 21.767], [2.8, -12.09, 21.767], [5.318, -12.278, 21.767], [7.837, -12.465, 21.767], [1.638, -9.838, 21.767], [1.444, -14.154, 21.767], [3.962, -14.342, 21.767], [6.481, -14.53, 21.767], [0.282, -11.902, 21.767], [5.512, -7.962, 21.767], [5.125, -16.594, 21.767], [-1.075, -13.967, 21.767]]}, "structure_relaxed_by_DFT": {"cell_angstrom": [[-2.906, -8.445, 0.0], [8.718, -2.815, 0.0], [0.0, 0.0, 27.267]], "elements": ["Mo", "Mo", "Mo", "Mo", "Mo", "Mo", "Mo", "Mo", "Mo", "Mo", "C", "C", "C", "C", "C", "C", "C", "C", "C", "C", "Mo", "Mo", "Mo", "Mo", "Mo", "Mo", "Mo", "Mo", "Mo", "Mo", "C", "C", "C", "C", "C", "C", "C", "C", "C", "C", "Mo", "Mo", "Mo", "Mo", "Mo", "Mo", "Mo", "Mo", "Mo", "Mo", "C", "C", "C", "C", "C", "C", "C", "C", "C", "C", "Mo", "Mo", "Mo", "Mo", "Mo", "Mo", "Mo", "Mo", "Mo", "Mo", "C", "C", "C", "C", "C", "C", "C", "C", "C", "C", "Cu", "Cu", "Cu", "Cu", "Cu", "Cu", "Cu", "Cu", "Cu", "Cu", "Cu", "Cu", "Cu", "Cu", "Cu", "Cu", "Cu", "Cu", "Cu", "Cu", "Cu", "Cu", "Cu", "Cu", "Cu", "Cu", "Cu", "Cu", "Cu", "Cu", "Cu", "Cu", "Cu", "Cu", "Cu", "Cu", "Cu", "Cu", "Cu", "Cu", "Cu", "Cu", "Cu", "Cu", "Cu", "Cu", "Cu", "Cu", "Cu", "Cu", "Cu", "Cu", "Cu", "Cu", "Cu", "Cu", "Cu", "Cu", "Cu", "Cu"], "positions_angstrom": [[4.364, -7.036, 5.885], [1.458, -7.036, 5.885], [-1.448, -7.036, 5.885], [4.364, -4.221, 5.885], [1.458, -4.221, 5.885], [-1.448, -4.221, 5.885], [1.458, -9.851, 5.885], [1.458, -1.406, 5.885], [7.27, -4.221, 5.885], [4.364, -9.851, 5.885], [2.91, -5.629, 5.5], [0.004, -5.629, 5.5], [5.816, -8.444, 5.5], [2.91, -2.814, 5.5], [0.004, -2.814, 5.5], [5.816, -5.629, 5.5], [0.004, -8.444, 5.5], [-2.902, -8.444, 5.5], [5.816, -2.814, 5.5], [2.91, -8.444, 5.5], [5.812, -8.445, 8.004], [2.906, -8.445, 8.004], [0.0, -8.445, 8.004], [5.812, -5.63, 8.004], [2.906, -5.63, 8.004], [0.0, -5.63, 8.004], [5.812, -2.815, 8.004], [2.906, -2.815, 8.004], [0.0, -2.815, 8.004], [0.0, -0.0, 8.004], [4.359, -7.037, 8.832], [1.453, -7.037, 8.832], [-1.453, -7.037, 8.832], [4.359, -4.222, 8.832], [1.453, -4.222, 8.832], [-1.453, -4.222, 8.832], [4.359, -1.408, 8.832], [1.453, -1.408, 8.832], [7.265, -4.222, 8.832], [4.359, -9.852, 8.832], [4.364, -8.439, 10.519], [1.454, -8.44, 10.516], [-1.452, -8.442, 10.516], [4.36, -5.629, 10.529], [1.457, -5.627, 10.529], [-1.448, -5.625, 10.525], [4.357, -2.818, 10.516], [1.45, -2.818, 10.522], [7.263, -5.631, 10.527], [7.266, -2.816, 10.515], [2.91, -7.028, 11.374], [0.007, -7.028, 11.363], [5.819, -9.846, 11.336], [2.905, -4.224, 11.372], [0.001, -4.221, 11.373], [5.814, -7.032, 11.374], [2.903, -1.406, 11.326], [-0.004, -1.41, 11.352], [5.81, -4.228, 11.369], [2.908, -9.849, 11.316], [5.829, -8.45, 13.024], [2.911, -8.454, 13.006], [0.002, -8.449, 13.005], [5.799, -5.628, 13.059], [2.917, -5.624, 13.063], [0.023, -5.627, 13.048], [5.811, -2.799, 13.0], [2.896, -2.801, 13.012], [-0.02, -2.807, 13.038], [5.815, -11.251, 13.003], [4.363, -7.064, 13.857], [1.481, -7.043, 13.853], [-1.43, -7.035, 13.731], [4.353, -4.198, 13.859], [1.456, -4.199, 13.825], [7.269, -7.046, 13.814], [1.452, -9.848, 13.596], [1.442, -1.401, 13.674], [7.238, -4.214, 13.805], [4.364, -9.85, 13.612], [2.855, -7.632, 15.538], [4.065, -9.977, 15.52], [6.546, -10.156, 15.53], [0.335, -7.495, 15.528], [2.819, -12.144, 15.504], [5.333, -12.292, 15.517], [7.831, -12.459, 15.525], [1.594, -9.809, 15.521], [1.406, -14.121, 15.444], [4.024, -14.321, 15.49], [6.541, -14.546, 15.579], [0.309, -11.958, 15.565], [5.345, -7.844, 15.599], [4.92, -16.539, 15.549], [-1.245, -13.936, 15.447], [1.708, -6.939, 17.598], [2.894, -9.194, 17.583], [5.403, -9.382, 17.597], [7.914, -9.57, 17.6], [1.574, -11.272, 17.588], [4.08, -11.454, 17.575], [6.594, -11.642, 17.582], [0.386, -9.014, 17.583], [0.179, -13.353, 17.578], [2.714, -13.532, 17.57], [5.246, -13.71, 17.595], [-0.942, -11.084, 17.609], [1.318, -15.562, 17.619], [3.853, -15.755, 17.617], [6.378, -15.969, 17.598], [0.541, -6.152, 19.65], [1.704, -8.404, 19.65], [4.222, -8.591, 19.65], [6.741, -8.779, 19.65], [0.348, -10.468, 19.65], [2.866, -10.656, 19.65], [5.384, -10.843, 19.65], [7.903, -11.031, 19.65], [-1.009, -12.532, 19.65], [1.51, -12.72, 19.65], [4.028, -12.907, 19.65], [6.547, -13.095, 19.65], [0.154, -14.784, 19.65], [2.672, -14.972, 19.65], [5.191, -15.159, 19.65], [2.995, -7.778, 21.706], [4.158, -10.03, 21.706], [6.676, -10.218, 21.706], [0.477, -7.59, 21.706], [2.801, -12.094, 21.706], [5.32, -12.282, 21.706], [7.838, -12.47, 21.706], [1.639, -9.842, 21.706], [1.445, -14.158, 21.706], [3.964, -14.346, 21.706], [6.482, -14.534, 21.706], [0.283, -11.907, 21.706], [5.514, -7.966, 21.706], [5.126, -16.598, 21.706], [-1.073, -13.971, 21.706]]}, "notes_on_the_results": {"warnings": ["The ceramic's top, from which the height is taken, is at its highest C, and 0.20 Å above the bare face's. Of the atoms in its outer 1 Å, 6 of 10 C have risen by 0.15 to 0.20 Å. The rest have kept their heights within 0.1 Å."]}, "run_times": ["search of a film's placings with PET-MAD (140 atoms): 123 s on 16 vCPUs (AMD EPYC).", "r²SCAN+rVV10 relaxation of a slab, 5 runs (60 to 140 atoms): 39 to 569 s each on 16 vCPUs (AMD EPYC, Intel Xeon)."]}